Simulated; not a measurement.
{"step": "CH2C(O)CHC(CH)O* → CH2CCHC(CH)O* + O*", "face": "RuAl(110)", "about": "Part of a network of reactions for the thermal atomic layer deposition of RuAl on itself. The slab was cut from the crystal at rev-vdW-DF2's lattice (a = 2.993 Å), and is 6.3 Å thick, with its lowest 50% of atoms held and Al and Ru outermost. In rev-vdW-DF2 its surface energy is 42% above that of the lowest face that was tried, (100), at chemical potentials midway between those of the film's equilibria with its two neighbouring solids. In rev-vdW-DF2's tests of this slab with Cl, CO and an adatom, a finer k-mesh than the energies' moved an energy of adsorption by up to 0.007 eV (0.4%), a wider cell (where the site was the same) by 0.01 eV (0.6%), and more held layers by 0.05 eV (2.7%), where the percentages are of those energies' mean size. The clean slab has no moment in rev-vdW-DF2, but r²SCAN+rVV10 has a magnetic state that is 1 meV an atom lower, which isn't used.", "method": "Plane-wave PAW DFT in our DFT code. rev-vdW-DF2 made the structures and vibrations, from starts that learned potentials proposed, and r²SCAN+rVV10, optB88-vdW and RPBE are single points on those structures. optB88-vdW is close kin to rev-vdW-DF2, so their agreement shows little, and RPBE has no dispersion, so it binds large fragments too weakly. A star marks what is adsorbed. Each fragment is alone in its cell on a clean face, where a film that grows is crowded and rough. Energies are electronic, with no zero-point energy unless they say so. The slab is Al32Ru32, with its lowest 32 atoms held, in a cell of 1.01 nm² by 22.5 Å, with a dipole correction. Its k-mesh is 2×2 shifted for structures and 3×3 for energies, which are extrapolated from a Gaussian smearing of 0.2 eV. Each energy had a search for lower electronic states. rev-vdW-DF2's also tested for a magnet, and the other methods have spin only where it found one. Wavenumbers are with the slab held still, so by the reduced mass the stretch of a bond to one of its atoms is too low, by up to about half where that atom is much the lighter. Reactants and products are each at their lowest found, and apart, from runs that aren't among those timed here. Atoms count as bonded within 1.22 times the sum of their covalent radii plus 0.1 Å, and hollows of different stacking aren't told apart.", "search": "The learned potential PET-MAD began 18 scans and 40 guesses with the bonds half made, and refined the lowest, which it also tried at 24 other places. Another learned potential climbed from 32 copies of the lowest tops. DFT tried 4 of the lowest paths, and a lower one may exist. Moves between sites and conformers are taken to be faster than the step. One calculator jumped between all these structures, which is the likely cause of any warning on its trajectory's energy.", "known_errors": ["Against 15 barriers of small molecules on Ru, Rh, Ir and NiAl, derived from measurements (three are those of functionals that match molecular beams, one of them RPBE), the mean absolute error was 0.41 eV (46% of the mean size) in rev-vdW-DF2, 0.50 (55%) in r²SCAN+rVV10, 0.35 (39%) in optB88-vdW and 0.16 (18%) in RPBE. On average rev-vdW-DF2 put the 7 from the gas 0.56 eV (77%) too low, the 5 splittings on the surface 0.29 eV (31%) too low and the 3 recombinations 0.28 eV (22%) too high. In rev-vdW-DF2, 29 differences between them of over 0.2 eV (0.87 on average) were 58% off, and 86% had the right sign. So rev-vdW-DF2 missed our pass mark (0.2 eV and 25%, with differences under 50% off and 85% right in sign). RPBE met it. Trends between faces are barely tested. No measured case had a halogen, a precursor or a large ligand, or was on Mo or a silicide.", "A random 162 steps were searched again on PET-MAD alone, about three times as hard and from another seed. In rev-vdW-DF2 its top was over 0.1 eV lower (about 14% of a typical barrier) in 24, and that much higher in 11. Only 10 of the lower ones were converged saddles that lead to the products, and those were at most 0.5 eV lower.", "As a test of the program alone, VASP made r²SCAN+rVV10 single points on the same structures for 1099 steps of smaller fragments without spin. Its barriers differed from our DFT code's by a mean 0.004 eV (0.6% of their mean size), and by at most 0.03."], "outcome": "The top is a saddle that was converged on DFT's forces, with a negative curvature along its mode. DFT relaxations from its two sides gave the structures before and after it. Those could stop at 0.05 eV/Å, so either may be a shelf and no true minimum.", "top_above_the_reactants_eV": {"rev-vdW-DF2": 0.85, "r²SCAN+rVV10": 0.8, "optB88-vdW": 0.88, "RPBE": 0.94, "range": "0.14 eV, 16% of their mean size (0.08 eV without RPBE)"}, "reaction_energy_eV": {"rev-vdW-DF2": -0.4, "r²SCAN+rVV10": -0.44, "optB88-vdW": -0.42, "RPBE": -0.23, "range": "0.21 eV, 56% of their mean size (0.04 eV without RPBE)", "signs": "agree"}, "rates": {"about": "By transition-state theory, at kT/h over the highest in free energy of the top and the two sides, with no tunnelling, diffusion or count of equivalent paths. Where two fragments meet, a constant is per site, and is to be multiplied by both coverages. The adsorbate's atoms vibrate harmonically on a rigid slab, with imaginary modes and those under 50 cm⁻¹ raised to that, which understates the entropy of what is loosely bound.", "°C": [200, 300, 400], "forward": {"rev-vdW-DF2_zero_point_change_to_the_top_eV": -0.09, "rev-vdW-DF2_prefactor_over_the_top_at_300_°C_per_s": "5.4e+12", "log10_rate_constant_per_s": {"rev-vdW-DF2": [4.6, 6.1, 7.1], "r²SCAN+rVV10": [5.2, 6.5, 7.5], "optB88-vdW": [4.3, 5.8, 6.9], "RPBE": [3.6, 5.2, 6.4], "range": [1.6, 1.3, 1.1], "range_without_RPBE": [0.9, 0.7, 0.6]}}, "backward": {"rev-vdW-DF2_zero_point_change_to_the_top_eV": -0.04, "rev-vdW-DF2_prefactor_over_the_top_at_300_°C_per_s": "6.9e+12", "log10_rate_constant_per_s": {"rev-vdW-DF2": [0.0, 2.3, 3.9], "r²SCAN+rVV10": [0.0, 2.3, 3.9], "optB88-vdW": [-0.5, 1.8, 3.5], "RPBE": [0.8, 2.9, 4.4], "range": [1.3, 1.1, 0.9], "range_without_RPBE": [0.5, 0.5, 0.4]}}}, "in_rev-vdW-DF2": {"apart": {"CH2C(O)CHC(CH)O*": "C to 2 Ru; C to 1 Al and 1 Ru (×2); O to 1 Al (×2); C to 1 Ru (×2)", "CH2CCHC(CH)O*": "C to 2 Ru; C to 1 Al and 1 Ru (×2); O to 1 Al; C to 1 Ru (×2)", "O*": "O to 1 Al and 2 Ru"}, "along_the_path": {"before": {"eV_against_the_top_on_the_structures_mesh": -0.8, "parting_C7–O11_Å": 1.36, "bonded": "C to 2 Ru; C to 1 Al and 1 Ru (×2); O to 1 Al (×2); C to 1 Ru (×2)"}, "top": {"eV_against_the_top_on_the_structures_mesh": 0.0, "parting_C7–O11_Å": 1.91, "bonded": "C to 2 Ru; C to 1 Al and 1 Ru (×2); O to 1 Al; C to 1 Ru (×2); O to 1 Al and 1 Ru"}, "after": {"eV_against_the_top_on_the_structures_mesh": -0.94, "parting_C7–O11_Å": 3.02, "bonded": "C to 1 Al and 2 Ru; C to 1 Ru (×3); O to 1 Al; C to 1 Al and 1 Ru; O to 1 Al and 2 Ru"}}, "at_the_top": {"bonds_to_the_slab_Å": {"C1–Ru(s)": [2.06, 2.13], "C3–Ru(s)": [2.19], "C3–Al(s)": [2.43], "O4–Al(s)": [1.84], "C5–Ru(s)": [2.25], "C7–Ru(s)": [2.13], "C7–Al(s)": [2.2], "C8–Ru(s)": [2.22], "O11–Al(s)": [1.81], "O11–Ru(s)": [2.09]}, "own_bonds_Å": {"C1–C3": 1.47, "C3–O4": 1.36, "C3–C5": 1.44, "C5–C7": 1.46, "C7–C8": 1.41}, "bader_charge_e": -2.44, "bader_charges_e": {"C1": -0.38, "C3": 0.5, "O4": -1.26, "C5": -0.08, "C7": -0.21, "C8": -0.14, "O11": -1.06}, "work_function_eV": {"clean": 4.91, "with_it": 4.62}, "d_band_centre_of_the_bonded_atoms_when_clean_eV": -0.83, "largest_move_of_a_slab_atom_Å": 0.27, "wavenumbers_cm-1": "422i 143 159 199 296 304 365 367 381 404 461 482 515 541 568 635 676 699 768 812 903 909 1012 1054 1135 1245 1262 1366 1427 2941 2950 3010 3029", "structure_Å": "C1 0.00 0.00 1.62; H2 0.56 -0.55 2.39; C3 -0.28 1.42 1.86; O4 -1.53 1.90 1.65; C5 0.89 2.22 2.11; H6 1.64 1.81 2.80; C7 1.13 3.61 1.72; C8 2.05 4.57 2.17; H9 1.66 5.59 2.31; H10 2.80 4.30 2.92; O11 -0.52 4.44 1.24; Ru(s) 1.05 1.13 0.15; Ru(s) -0.81 -1.16 0.11; Al(s) -1.79 1.22 -0.03; Al(s) 0.13 3.62 -0.24; Ru(s) 2.60 3.75 0.19; Ru(s) -0.77 6.13 0.02"}}, "run_times": ["a search for a fragment's poses with the learned potential PET-MAD (75 atoms): 605 s on 16 vCPUs (Intel Xeon).", "a search for a step's saddles with the learned potential PET-MAD (75 atoms): 398 s on 16 vCPUs (AMD EPYC).", "rev-vdW-DF2 search for a saddle and its ends in our DFT code, with the learned potential PET-MAD choosing the steps, 2 runs (75 atoms): 361 to 573 s each on 16 vCPUs (AMD EPYC).", "rev-vdW-DF2 relaxation of a slab in our DFT code (64 atoms): 22 s on 16 vCPUs (AMD EPYC).", "rev-vdW-DF2 single point on a slab in our DFT code, with a search for lower electronic states, 3 runs (64 to 75 atoms): 40 to 566 s each on 16 vCPUs (AMD EPYC, Intel Xeon).", "r²SCAN+rVV10 single point on a slab in our DFT code, with a search for lower electronic states, 2 runs (64 to 75 atoms): 60 to 273 s each on 16 vCPUs (AMD EPYC, Intel Xeon).", "optB88-vdW single point on a slab in our DFT code, with a search for lower electronic states, 2 runs (64 to 75 atoms): 32 to 61 s each on 16 vCPUs (AMD EPYC, Intel Xeon).", "RPBE single point on a slab in our DFT code, with a search for lower electronic states, 2 runs (64 to 75 atoms): 22 to 36 s each on 16 vCPUs (AMD EPYC, Intel Xeon).", "searches for saddles and their ends with a learned potential, and not DFT (75 atoms): 16 s on one shared H100.", "rev-vdW-DF2 force constants of an adsorbate by finite differences in our DFT code, 2 runs (75 atoms): 268 to 351 s each on 16 vCPUs (AMD EPYC)."]}